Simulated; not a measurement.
{"formula": "PdSb4", "space_group": "P2_1/c", "property": "plasma frequency and Fermi velocity", "method": {"name": "r²SCAN+rVV10", "program": "The DFT code and BoltzTraP2 26.3.1", "known_error": "In our tests on 28 metals, its plasma frequencies missed the measured ones by 13% in the median and were mostly too high, most of all in the magnets Fe and FeSn, at 1.7 and 2.6 times the measured."}, "notes": ["BoltzTraP2 interpolated the bands from 1650 irreducible k-points. The sums over the Fermi surface are at 300 K, without spin–orbit coupling. The plasma frequency is Drude's, unscreened. All electrons are taken to have one mean free path λ, which isn't calculated. Correlations that make electrons heavier are left out."], "values": {"plasma_frequency_eV": 4.05, "rms_fermi_velocity_1e5_m_per_s": 6.89, "resistivity_times_mean_free_path_1e-16_ohm_m2": 21.8, "lowest_plasma_frequency_eV": 3.48, "highest_plasma_frequency_eV": 4.41, "resistivity_times_mean_free_path_along_best_axis_1e-16_ohm_m2": 18.5, "resistivity_times_mean_free_path_along_worst_axis_1e-16_ohm_m2": 27.7}, "structure": {"cell": {"a": 5.877, "b": 5.817, "c": 7.847, "beta": 101.22}, "sites": [["Pd", "2a", 0, 0, 0], ["Sb", "4e", 0.1961, 0.1871, 0.7465], ["Sb", "4e", 0.3565, 0.6826, 0.0601]], "relaxed_in": "r²SCAN+rVV10", "starting_structure": "a calculated one from the Alexandria database"}, "ground_state": {"method": "r²SCAN+rVV10", "program": "dft", "energy_above_hull_meV_per_atom": 79, "magnetic_order": "none"}, "notes_on_the_results": {"notes": ["The plasma frequency is 4.41 eV along b, 4.21 at 5° from the normal to the bc plane and 3.48 at 5° from c, with a root mean square of 4.05. On their own k-mesh, these sums have 0.35 states per eV and atom at the Fermi level.", "The resistivity times λ is 18.5 × 10⁻¹⁶ Ω m² along b, 20.9 at 8° from the normal to the bc plane and 27.7 at 8° from c, with a harmonic mean of 21.8."]}, "run_times": {"this_property": ["r²SCAN+rVV10 single point with band energies, 8 runs (10 atoms, 200 k-points): from 11 s (bands at 87 k-points) to 34 s (bands at 825 k-points) on 16 vCPUs (AMD EPYC), summing to 3.4 min.", "BoltzTraP2, band interpolation and Boltzmann transport, 4 runs (10 atoms): from 4 s (4 bands, 87 irreducible k-points) to 12 s (5 bands, 1,650 irreducible k-points) on 4 vCPUs (AMD EPYC), summing to 26 s.", "Together these used 56 vCPU-minutes."]}}